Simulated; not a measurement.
{"formula": "Nb(O2)F5", "space_group": "Imm2", "property": "effective masses", "method": {"name": "r²SCAN+rVV10 without spin–orbit coupling or phonons, as the bare bands' conductivity masses, averaged over each edge's carriers at 300 K", "program": "The DFT code and BoltzTraP2 26.3.1", "known_error": "We have no test on magnets or on bands as narrow as its electrons' and holes', whose masses depend strongly on the functional, and whose real carriers often hop as small polarons."}, "notes": ["A carrier's mass is the harmonic mean over directions.", "The distance to the next band is the least at one k-point, among the states within 0.1 eV of the edge.", "The masses are averaged over magnetic domains.", "The moments are held in their order, which a real crystal may have lost at 300 K. Another order, even of nearly the same energy, can halve or double a heavy mass.", "Values are capped at 50 mₑ. A heavier mass is only rough, and the interpolation's noise can make it far too light.", "The remaining notes are on the crystal's structure and ground state.", "Where the moments lie on non-metals, the gap in r²SCAN+rVV10 can be far narrower than a hybrid functional's.", "r²SCAN+rVV10 can choose the wrong magnetic order, or give one to a crystal that really has none."], "structure": {"cell": {"a": 7.069, "b": 8.04, "c": 4.24}, "sites": [["Nb", "2a", 0, 0, 0], ["O", "2b", 0, 0.5, 0.073], ["O", "2b", 0, 0.5, 0.7883], ["F", "2a", 0, 0, 0.4474], ["F", "8e", 0.1815, 0.1598, 0.9106]], "relaxed_in": "r²SCAN+rVV10", "starting_structure": "a calculated one from the Alexandria database"}, "values": {"electron_mass_mₑ": 4.7, "electron_masses_by_direction_mₑ": {"along c": 2.2, "along b": 9.8, "along a": 12}, "electron_density_of_states_mass_mₑ": 12, "effective_density_of_conduction_states_at_300_K_per_cm3": 1e+21, "distance_to_the_next_conduction_band_of_its_spin_eV": 0.0, "hole_mass_mₑ": "over 50", "hole_masses_by_direction_mₑ": {"along a": "over 50", "along b": "over 50", "along c": "over 50"}, "hole_density_of_states_mass_mₑ": 49, "effective_density_of_valence_states_at_300_K_per_cm3": 8.6e+21, "distance_to_the_next_valence_band_of_its_spin_eV": 0.01}, "ground_state": {"method": "r²SCAN+rVV10", "program": "dft", "energy_above_hull_meV_per_atom": 67, "magnetic_order": "antiferromagnetic"}, "notes_on_the_results": {"notes": ["Holes: 430 mₑ along a, 710 along b and 990 along c, with a harmonic mean of 640. Their density-of-states mass, with all bands and valleys, is 49.1 mₑ. At the edge's own wavevector, the next band of its spin lies 0.02 eV lower. Among the states within 0.1 eV of the edge, that vertical distance falls to about 0.01 eV.", "The magnetic cell is twice as large as the crystal's primitive cell. That folds the bands, so the next band can be the same one, brought from another wavevector."]}, "run_times": {"this_property": ["r²SCAN+rVV10 single point with band energies, 6 runs (16 atoms, 180 k-points, spin-polarised): from 16 s (bands at 1 k-point) to 59 s (bands at 320 k-points) on 16 vCPUs (AMD EPYC), summing to 4.5 min.", "BoltzTraP2, band interpolation and Boltzmann transport (16 atoms, 18 bands, 552 irreducible k-points): 11 s on 4 vCPUs (AMD EPYC).", "Together these used 72 vCPU-minutes."]}}